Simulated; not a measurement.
{"formula": "NdBO3", "space_group": "P-1", "property": "lattice thermal conductivity", "of": {"temperature_K": 300}, "method": {"name": "the phonons' Boltzmann equation with three-phonon, four-phonon and isotope scattering, and wave-like tunnelling between branches, on forces from r²SCAN", "program": "Our DFT code, phono3py 4.13 and FourPhonon 1.3, with our own scripts for the force constants", "known_error": "In our test of r²SCAN near 300 K on 44 crystals that are bonded in three dimensions, it lay typically 13% above single crystals' measured values and 50% above polycrystals', and one in ten was off by a factor of 2."}, "notes": ["The conductivity is a mean over directions, for the perfect lattice as it is at 0 K, whether or not that survives to this temperature.", "The force constants were fitted to the forces in 142 randomly displaced supercells, with Born charges found by perturbation theory in our DFT code with r²SCAN.", "The strongest bonds set the cubic forces' share, which says little of a loosely held atom.", "The carriers' medians are weighted by the heat that each mode carries, and that of the free path needn't be the product of the other two. These medians follow whichever modes still carry the heat, so more scattering can raise them.", "Branches are counted from the lowest at each wavevector.", "The phonons' mesh has 343 wavevectors, and a listed mode's share of the heat is that of all its equivalent wavevectors together. The modes nearest Γ also stand for the longer waves that the mesh misses, so their shares, and those of the lowest frequencies, depend on the mesh.", "Tunnelling between branches is in the conductivity, and is left out of the shares of the heat and of the medians.", "The 4f levels of Nd, which scatter phonons and hold heat in a real crystal, are left out.", "An element's sites are numbered in the order in which the structure lists them.", "Wavevectors q are in the reciprocal axes of the conventional cell.", "Our tests of these vibrations against measurement had no crystal with a partly filled 4f shell in the core.", "The remaining notes are on the crystal's structure and ground state.", "A real form can lie above another if it is made at high pressure or temperature. DFT can also misrank two forms, as r²SCAN puts rutile above anatase, and hcp Co above bcc.", "Nd is calculated as trivalent, with its 4f electrons held in the core, so their moment and levels are left out. Its PAW file is pslibrary's, regenerated with an added f projector that was set by agreement with VASP.", "The gap in r²SCAN is usually too narrow, but the 4f levels that are left out, above all Pr's and Tb's, can really lie inside a wide gap, and make the real one narrower still."], "structure": {"cell": {"a": 6.313, "b": 6.576, "c": 6.576, "alpha": 93.77, "beta": 107.98, "gamma": 107.18}, "sites": [["Nd", "2i", 0.0627, 0.3475, 0.2711], ["Nd", "2i", 0.4365, 0.215, 0.8093], ["B", "2i", 0.0233, 0.7864, 0.2423], ["B", "2i", 0.4954, 0.2742, 0.2745], ["O", "2i", 0.0265, 0.0268, 0.767], ["O", "2i", 0.0877, 0.3601, 0.6469], ["O", "2i", 0.1481, 0.7171, 0.1301], ["O", "2i", 0.3753, 0.8308, 0.799], ["O", "2i", 0.3794, 0.3843, 0.1284], ["O", "2i", 0.4629, 0.2705, 0.4684]], "relaxed_in": "r²SCAN", "starting_structure": "a measured one from the Crystallography Open Database"}, "values": {"conductivity_W_per_m_K": 2.7, "conductivity_by_axis_W_per_m_K": {"a": 2.9, "b": 2.8, "c": 3.0}, "principal_conductivities_W_per_m_K": [1.9, 2.9, 3.3], "isotopically_pure_conductivity_W_per_m_K": 2.7, "conductivity_in_100_nm_grains_W_per_m_K": 2.2, "conductivity_by_axis_within_one_100_nm_grain_W_per_m_K": {"a": 2.4, "b": 2.2, "c": 2.4}, "frequency_below_which_heat_is_carried_in_100_nm_grains_cm-1": {"50%": 66, "90%": 189}, "percent_of_heat_by_the_lowest_three_branches_in_100_nm_grains": 65, "lattice_thermal_diffusivity_mm2_per_s": 1.2, "isochoric_heat_capacity_MJ_per_m3_K": 2.24, "heat_carriers": {"median_free_path_nm": 16, "median_speed_km_per_s": 2.9, "median_lifetime_ps": 4.7, "percent_of_heat_capacity_that_carries_half_the_heat": 0.92}, "frequency_below_which_heat_is_carried_cm-1": {"50%": 61, "90%": 166}, "percent_of_heat_by_frequency_cm-1": {"0 to 50": 39, "50 to 100": 35, "100 to 150": 12, "150 to 200": 6, "200 to 250": 2, "250 to 300": 2, "over 300": 4}, "percent_of_heat_by_branch": {"1": 20, "2": 32, "3": 20, "4": 3, "5": 3, "6": 2, "7 to 60": 20}, "modes_that_carry_the_most_heat": [{"branch": 3, "at": "q = (1/7, 0, 0)", "equivalent_wavevectors": 2, "frequency_cm-1": 44, "speed_km_per_s": 6.5, "lifetime_ps": 10, "percent_of_heat": 3.3}, {"branch": 2, "at": "q = (0, 0, 1/7)", "equivalent_wavevectors": 2, "frequency_cm-1": 24, "speed_km_per_s": 3.2, "lifetime_ps": 43, "percent_of_heat": 3.2}, {"branch": 2, "at": "q = (1/7, −1/7, 0)", "equivalent_wavevectors": 2, "frequency_cm-1": 34, "speed_km_per_s": 3.7, "lifetime_ps": 23, "percent_of_heat": 2.4}, {"branch": 3, "at": "q = (0, 0, 1/7)", "equivalent_wavevectors": 2, "frequency_cm-1": 49, "speed_km_per_s": 6.2, "lifetime_ps": 8.3, "percent_of_heat": 2.4}, {"branch": 3, "at": "q = (0, 1/7, 0)", "equivalent_wavevectors": 2, "frequency_cm-1": 49, "speed_km_per_s": 6.2, "lifetime_ps": 7.8, "percent_of_heat": 2.2}, {"branch": 2, "at": "q = (0, 1/7, 0)", "equivalent_wavevectors": 2, "frequency_cm-1": 18, "speed_km_per_s": 2.4, "lifetime_ps": 51, "percent_of_heat": 2.1}, {"branch": 2, "at": "q = (1/7, 0, −1/7)", "equivalent_wavevectors": 2, "frequency_cm-1": 36, "speed_km_per_s": 3.9, "lifetime_ps": 16, "percent_of_heat": 1.9}, {"branch": 1, "at": "q = (0, 0, 1/7)", "equivalent_wavevectors": 2, "frequency_cm-1": 15, "speed_km_per_s": 2.2, "lifetime_ps": 46, "percent_of_heat": 1.6}], "heat_capacity_weighted_anharmonic_linewidth_percent_of_frequency": 2.8, "cubic_forces_at_classical_thermal_displacements_percent_of_harmonic": 13, "four_phonon_percent_of_heat_carrying_phonons_scattering": 15, "tunnelling_percent_of_conductivity": 13}, "ground_state": {"method": "r²SCAN", "program": "our DFT code", "energy_above_hull_meV_per_atom": 6, "magnetic_order_without_4f_moments": "none"}, "notes_on_the_results": {"notes": ["The direction of the lowest principal value lies 34° from the normal to b and c.", "The conductivity would be 17% higher without four-phonon scattering, and unchanged in the relaxation-time approximation.", "Our own correction for the longest sound waves, which phono3py's mesh samples poorly, gives 13% of the conductivity.", "The grains' walls are taken to scatter every phonon. The conductivity in grains includes 0.36 W/(m K) of tunnelling, which was calculated again with the walls' scattering added to the modes' widths. The values by axis within one grain include tunnelling.", "Tunnelling isn't calculated again for the mean values without four-phonon scattering and with one isotope of each element, but is held at 0.36 W/(m K).", "By the fitted force constants, the lowest optical mode at Γ is 77 cm⁻¹, with 75% of its kinetic energy on Nd (60% on Nd1 and 16% on Nd2) and 22% on O (14% on O6); and the lowest mode of the waves that double the cell, at q = (0, 0, 1/2), is 38 cm⁻¹, with 77% of its kinetic energy on Nd (44% on Nd1 and 33% on Nd2) and 19% on O. Under 40 cm⁻¹ the fit can be off by tens of cm⁻¹, and can hide a weak instability. A mode can be low because its atoms are heavy, so these shares needn't show which atom is held most loosely.", "A separate calculation of its harmonic spectrum, by frozen waves, found no imaginary mode at its own wavevectors.", "The remaining notes are on the crystal's structure and ground state.", "The crystal lies 6 meV per atom above another structure of this formula, a measured one (COD 7209470) in space group Pnma."]}, "run_times": {"this_property": ["Drawing of randomly displaced supercells: 4 s on 4 vCPUs (Intel Xeon).", "Our DFT code, r²SCAN single point, 118 runs: from 7 s (80 atoms, 4 k-points) to 29 s (100 atoms, 2×2×2 k-mesh) on 16 vCPUs (AMD EPYC), summing to 26 min.", "Our DFT code, r²SCAN single point, 28 runs (60 atoms, 4 k-points): 20 to 26 s each on 4 vCPUs (AMD EPYC), summing to 11 min.", "Our DFT code, r²SCAN DFPT permittivity and Born charges with their ground state (20 atoms, 48 k-points): 76 s on 16 vCPUs (AMD EPYC).", "phono3py and FourPhonon, phonon Boltzmann transport with three-phonon scattering and randomly sampled four-phonon processes, after a fit of force constants to given forces (20 atoms, 343 three-phonon q-points): 31 min on 16 vCPUs (AMD EPYC).", "Together these used 16 vCPU-hours."]}}